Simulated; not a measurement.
{"fragment": "WCl5", "formula": "WCl5", "covered_by": "Si*, 18 in the cell, or 14.5 a nm²", "face": "tetragonal WSi₂(112)", "about": "Part of a network of reactions for the thermal atomic layer deposition of WSi2 on itself. The slab was cut from the crystal at rev-vdW-DF2's lattice (a = 3.226, c = 7.858 Å), and is 8.4 Å thick, with its lowest 57% of atoms held and Si outermost. In rev-vdW-DF2 it had the lowest surface energy of 19 endings of 9 low-index faces that aren't polar, each in its smallest cell, at chemical potentials midway between those of the film's equilibria with its two neighbouring solids. In rev-vdW-DF2's tests of this slab with Cl, CO and an adatom, a finer k-mesh than the energies' moved an energy of adsorption by up to 0.005 eV (0.3%), a wider cell (where the site was the same) by 0.04 eV (2.4%), and more held layers by 0.09 eV (5.5%), where the percentages are of those energies' mean size. Its outer atoms shift off their symmetric places, in patterns that lie within 0.02 eV a cell of one another. The film is taken to be this form of the crystal, though it may grow in another, or be amorphous.", "method": "Plane-wave PAW DFT in our DFT code. rev-vdW-DF2 made the structures and vibrations, from starts that learned potentials proposed, and r²SCAN+rVV10, optB88-vdW and RPBE are single points on those structures. optB88-vdW is close kin to rev-vdW-DF2, so their agreement shows little. RPBE has no dispersion, so it binds large fragments too weakly, to the slab and to each other. A star marks what is adsorbed. Energies are electronic, with no zero-point energy unless they say so. PET-MAD ran with D3 dispersion. The slab is W24Si60, with its lowest 48 atoms held, in a cell of 1.24 nm² by 27.5 Å, with a dipole correction. Its k-mesh is 2×2 shifted for structures and 3×3 for energies, which are extrapolated from a Gaussian smearing of 0.2 eV. Each energy had a search for lower electronic states. rev-vdW-DF2's also tested for a magnet, and the other methods have spin only where it found one. In a bond or a structure the slab's atoms are marked (s) and the layer's (l), and z is from the slab's highest atom under the layer alone. Atoms count as bonded within 1.22 times the sum of their covalent radii plus 0.1 Å, and hollows of different stacking aren't told apart. Wavenumbers are with the slab held still, so by the reduced mass the stretch of a bond to one of its atoms is too low, by up to about half where that atom is much the lighter. The layer is held still too, so the stretch of a heavy atom's bond to one of its light atoms can be several times too low. The layer serves as the surface. Its atoms stay near their places in the lowest arrangement found in which all touch the slab, and none of the slab's moves by over about 1.8 Å. Each energy is taken against that layer alone. Whatever the equation names is added to the whole layer. Whether such a layer would form, or last at a process's temperature, isn't tested here.", "the_layer_alone_in_rev-vdW-DF2": {"copies_by_their_bonds": {"Si to 1 Si": 7, "Si to 2 Si and 1 W": 6, "Si to 2 Si": 2, "Si to 1 Si and 1 W": 1, "Si to 3 Si and 1 W": 1, "Si to 3 Si": 1}, "contacts_of_bonding_length_between_copies": {"Si–Si": 27}, "it_rebuilds_the_face": "It moves atoms of the slab by up to about 1.4 Å."}, "known_errors": ["Against 9 binding energies of H, O and small molecules on Ru, Rh and Ir, derived from measurements, the mean absolute error was 0.33 eV (29% of the mean size) in rev-vdW-DF2, 0.49 (43%) in r²SCAN+rVV10, 0.33 (29%) in optB88-vdW and 0.29 (25%) in RPBE. In rev-vdW-DF2, all of them were too strong. RPBE's error is mostly that of NH₃ and two alkanes, which it binds too weakly or not at all. In rev-vdW-DF2, 7 differences between them of over 0.2 eV (0.61 on average) were 25% off, and 100% had the right sign. So rev-vdW-DF2 missed our pass mark (0.2 eV and 25%, with differences under 50% off and 85% right in sign). Trends between faces are barely tested. No measured case had a halogen, a precursor or a large ligand, or was on Mo or a compound.", "In all 26 whole reactions that were checked against tabulated enthalpies (of metal halides, carbonyls and RuO₄), all four methods put the way from the gaseous precursor to the film too far uphill, by a mean 1.6 to 1.9 eV a molecule (47% to 57% of the mean size). Their spread doesn't show this error, and how it's shared among the steps is unknown.", "That check is of clean faces. Among spectators only two values were checked, water's binding among O on Ru and CO's barrier to burning among O on Rh (with 0.44 of a layer, against the measured 0.5), and the mean absolute error was 0.18 eV (20% of the mean size) in rev-vdW-DF2, 0.33 (37%) in r²SCAN+rVV10, 0.18 (21%) in optB88-vdW and 0.27 (30%) in RPBE. These are too few for a pass.", "A lower arrangement may exist. A fragment that is no step's reactant has seldom had such a start.", "Of 161 random states and tops on covered faces, a search twice as long from another seed found one lower by over 0.1 eV for 29 (18%), by 1.12 eV at most, and only a higher one for 25. It found one for 1 of the 2 that had none.", "In 14 random cases with no spin in the narrower cells, VASP's r²SCAN+rVV10 gave the saddles' heights over their two ends within 0.008 eV of this program's on average (1.0% of their mean size), and 0.04 eV at worst."], "search": "The learned potential PET-MAD relaxed 112 starts, and then 96 changes to the lowest. The starts brought the free molecule down onto the layer, and as that could bond its centre to the surface, 72 more were docked. Another learned potential relaxed the lowest again, with more starts. DFT relaxed 3 of the proposed structures.", "reaction": "WCl5(g) → WCl5*", "its_energy_eV": {"covered": {"rev-vdW-DF2": -2.85, "r²SCAN+rVV10": -3.24, "optB88-vdW": -2.93, "RPBE": -1.22, "range": "2.02 eV, 79% of their mean size (0.39 eV without RPBE)", "signs": "agree"}, "clean": {"rev-vdW-DF2": -2.9, "r²SCAN+rVV10": -3.2, "optB88-vdW": -2.88, "RPBE": -1.32}}, "rise_from_the_clean_face_eV": {"rev-vdW-DF2": 0.05, "r²SCAN+rVV10": -0.04, "optB88-vdW": -0.04, "RPBE": 0.09, "range": "0.13 eV, of values near zero (0.09 eV without RPBE)", "signs": "differ"}, "in_rev-vdW-DF2": {"bonded": "W to 2 Si; Cl to 1 Si (×3)", "bonded_on_the_clean_face": "W to 2 Si and 1 W; Cl to 1 Si (×4)", "bonds_to_the_slab_Å": {"W1–Si(l)": [2.5, 2.52], "Cl3–Si(l)": [2.33], "Cl4–Si(l)": [2.25], "Cl6–Si(l)": [2.23]}, "own_bonds_Å": {"W1–Cl2": 2.35, "W1–Cl3": 2.5, "W1–Cl4": 2.66, "W1–Cl5": 2.29, "W1–Cl6": 2.63}, "bader_charge_e": -1.5, "bader_charges_e": {"W1": 1.39, "Cl2": -0.5, "Cl3": -0.56, "Cl4": -0.65, "Cl5": -0.5, "Cl6": -0.67}, "work_function_eV": {"the_layer_alone": 4.77, "with_it": 5.41}, "moment_of_the_cell_μB": 1.25, "structure_Å": "W1 0.00 0.00 3.74; Cl2 0.58 0.05 6.02; Cl3 -1.91 1.49 4.34; Cl4 2.11 -1.61 3.72; Cl5 -1.26 -1.91 3.92; Cl6 1.43 2.20 3.96; Si(l) -1.36 1.32 2.08; Si(l) 0.54 -0.21 1.31; Si(l) 2.69 -2.74 1.86; Si(l) 1.53 3.55 2.18"}, "run_times": ["a search for a fragment's layers with the learned potential PET-MAD (113 atoms): 3,032 s on 16 vCPUs (AMD EPYC).", "anneals by molecular dynamics, and relaxations with a learned potential, and not DFT (102 atoms): 103 s on one shared H100.", "relaxations with a learned potential, and not DFT, 2 runs (102 to 108 atoms): 2 to 16 s each on one shared H100.", "rev-vdW-DF2 relaxation of a slab in our DFT code, 8 runs (102 to 108 atoms): 54 to 314 s each on 16 vCPUs (AMD EPYC).", "rev-vdW-DF2 single point on a slab in our DFT code, with a search for lower electronic states, 3 runs (102 atoms): 28 to 286 s each on 16 vCPUs (AMD EPYC).", "a search for a fragment's poses with the learned potential PET-MAD (108 atoms): 1,570 s on 16 vCPUs (AMD EPYC).", "r²SCAN+rVV10 single point on a slab in our DFT code, with a search for lower electronic states (102 atoms): 154 s on 16 vCPUs (AMD EPYC).", "optB88-vdW single point on a slab in our DFT code, with a search for lower electronic states (102 atoms): 45 s on 16 vCPUs (AMD EPYC).", "RPBE single point on a slab in our DFT code, with a search for lower electronic states (102 atoms): 51 s on 16 vCPUs (AMD EPYC).", "rev-vdW-DF2 single point on a slab in our DFT code, with a search for lower electronic states (108 atoms): 313 s on 32 vCPUs (AMD EPYC).", "rev-vdW-DF2 force constants of an adsorbate by finite differences in our DFT code (108 atoms): 986 s on 16 vCPUs (AMD EPYC).", "r²SCAN+rVV10 single point on a slab in our DFT code, with a search for lower electronic states (108 atoms): 260 s on 32 vCPUs (AMD EPYC).", "optB88-vdW single point on a slab in our DFT code, with a search for lower electronic states (108 atoms): 149 s on 32 vCPUs (AMD EPYC).", "RPBE single point on a slab in our DFT code, with a search for lower electronic states (108 atoms): 146 s on 32 vCPUs (AMD EPYC)."]}